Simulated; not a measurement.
{"formula": "Ca2PdPt3As4", "space_group": "P-4m2", "property": "band gap", "method": {"name": "HSE06, without phonons or spin–orbit coupling, but for the values that name the coupling", "program": "dft", "known_error": "In our tests HSE06 closed several narrow gaps, of up to 0.3 eV, and an optical one of 0.75 eV. A zero can also be false where the real crystal has a lower symmetry."}, "values": {"band_gap_eV": 0.0, "band_gap_with_spin_orbit_eV": 0.0}, "structure": {"cell": {"a": 4.386, "c": 9.985}, "sites": [["Ca", "2g", 0, 0.5, 0.2477], ["Pd", "1a", 0, 0, 0], ["Pt", "1b", 0.5, 0.5, 0], ["Pt", "2g", 0, 0.5, 0.623], ["As", "1c", 0.5, 0.5, 0.5], ["As", "1d", 0, 0, 0.5], ["As", "2g", 0, 0.5, 0.8665]], "relaxed_in": "r²SCAN", "starting_structure": "a calculated one from the Alexandria database"}, "ground_state": {"method": "r²SCAN", "program": "dft", "energy_above_hull_meV_per_atom": 98, "band_gap_eV": 0.0, "band_gap_with_spin_orbit_eV": 0.0, "magnetic_order": "none"}, "notes_on_the_results": {"notes": ["When HSE06 is made self-consistent with spin–orbit coupling, there is still no gap."]}, "run_times": {"this_property": ["HSE06 single point with band energies (10 atoms, 72 k-points, bands at 4 k-points): 34 s on 16 vCPUs (AMD EPYC).", "r²SCAN+SOC single point with band energies (10 atoms, 144 k-points, with a search for the band edges over many further k-points): 22 s on 16 vCPUs (AMD EPYC).", "HSE06+SOC single point with band energies (10 atoms, 72 k-points, bands at 2 k-points): 2.8 min on 32 vCPUs (AMD EPYC).", "Together these used 1.8 vCPU-hours."]}}